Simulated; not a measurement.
{"formula": "Tl2AmP2S7", "space_group": "C2/m", "property": "electric field gradients and quadrupole couplings", "method": {"name": "r²SCAN+rVV10", "program": "dft", "known_error": "In our tests on 74 crystals, none a known magnet or with a U, 83 quadrupole couplings lay typically 10% from the measured ones, but small ones can be far off, and in four salts with nearly degenerate d orbitals Fe's Mössbauer splittings were mostly 1.6 to 3 times too large."}, "notes": ["The gradients are for atoms at rest. Vzz is the tensor's principal value of largest size. A coupling is the size of eQVzz/h, for the isotope's tabulated quadrupole moment Q (Stone, IAEA, INDC(NDS)-0833, 2021). A site's number counts its element's sites in the structure's order.", "Spin–orbit coupling is left out, which can move the gradients at and beside Tl and Am. In our tests it moved some heavy elements' by next to nothing, and Bi's in Bi₂Se₃ by over half.", "We haven't compared a gradient at Tl1 and Tl2 with measurement, so the known error doesn't cover it.", "The gradients are those of the magnetic state, whose order, uneven filling of the orbitals or slight distortion can give a site a gradient or an asymmetry that the structure's symmetry forbids. Where it makes a site's atoms differ, the largest is given. An NQR line leaves out the hyperfine field of that order, which would split it.", "The remaining notes are on the crystal's structure and ground state.", "Nearly all the compounds of Am from which the hull is built are copies of like elements' compounds, so a missing competing phase is likelier than usual.", "A partly filled 5f shell has several states in r²SCAN, and a calculation can end in one that is up to 0.1 eV per atom above the lowest, with another gap and another ranking of the magnetic orders. In our tests against measurement, r²SCAN bound trivalent americium too weakly, by about 0.8 eV for each Am atom, and tetravalent by 0.4. So it can make americium divalent where it really isn't.", "The ground state's moments on americium are the spins alone, without the orbital moments that spin–orbit coupling brings. In trivalent americium, the usual kind, the orbital moment cancels the spin, so americium may really have no moment.", "r²SCAN puts the filled 5f levels of americium too high and the empty ones too low, so the real gap may be much wider than r²SCAN's.", "The ground state's band edges weren't searched for again with spin–orbit coupling, so its gap with that may be too wide. The ground state's two gaps alone don't show whether spin–orbit coupling has inverted the bands.", "With spin–orbit coupling a gap in r²SCAN+rVV10 is usually too narrow, unless the bands are inverted, so it needn't be nearer the real one than the gap without.", "r²SCAN+rVV10 can choose the wrong magnetic order, or give one to a crystal that really has none."], "caution": "Some of these results are doubtful; see the notes after them.", "structure": {"cell": {"a": 20.15, "b": 6.59, "c": 9.437, "beta": 108.74}, "sites": [["Tl", "4i", 0.0138, 0, 0.2549], ["Tl", "4i", 0.314, 0, 0.6863], ["Am", "4i", 0.3499, 0, 0.1631], ["P", "4i", 0.1651, 0, 0.0612], ["P", "4i", 0.4504, 0, 0.5253], ["S", "4i", 0.2176, 0, 0.9078], ["S", "4i", 0.2321, 0, 0.2736], ["S", "4i", 0.4808, 0, 0.749], ["S", "8j", 0.1027, 0.2502, 0.5756], ["S", "8j", 0.1005, 0.2468, 0.0265]], "relaxed_in": "r²SCAN+rVV10", "starting_structure": "a guess, made by putting other elements into another crystal's structure, with its cell estimated from like compounds, by learned potentials and a fit to DFT's volumes"}, "values": {"sites": {"Tl1": {"Vzz_1e21_V_per_m2": 10.1, "asymmetry": 0.7}, "Tl2": {"Vzz_1e21_V_per_m2": -6.72, "asymmetry": 0.74}, "Am": {"Vzz_1e21_V_per_m2": null}, "P1": {"Vzz_1e21_V_per_m2": -0.82, "asymmetry": 0.86}, "P2": {"Vzz_1e21_V_per_m2": -1.06, "asymmetry": 0.86}, "S1": {"Vzz_1e21_V_per_m2": 17.2, "asymmetry": 0.02, "Vzz_axis": "towards a neighbouring P", "isotope": "33S", "quadrupole_coupling_size_MHz": 28.8, "highest_NQR_line_MHz": 14.4}, "S2": {"Vzz_1e21_V_per_m2": 17.3, "asymmetry": 0.08, "Vzz_axis": "towards a neighbouring P", "isotope": "33S", "quadrupole_coupling_size_MHz": 29.1, "highest_NQR_line_MHz": 14.6}, "S3": {"Vzz_1e21_V_per_m2": 16.4, "asymmetry": 0.2, "Vzz_axis": "towards a neighbouring P", "isotope": "33S", "quadrupole_coupling_size_MHz": 27.5, "highest_NQR_line_MHz": 13.8}, "S4": {"Vzz_1e21_V_per_m2": 16.1, "asymmetry": 0.13, "Vzz_axis": "towards a neighbouring P", "isotope": "33S", "quadrupole_coupling_size_MHz": 27.0, "highest_NQR_line_MHz": 13.5}, "S5": {"Vzz_1e21_V_per_m2": 16.0, "asymmetry": 0.14, "Vzz_axis": "towards a neighbouring P", "isotope": "33S", "quadrupole_coupling_size_MHz": 26.8, "highest_NQR_line_MHz": 13.4}}}, "ground_state": {"method": "r²SCAN+rVV10", "program": "dft", "energy_above_hull_meV_per_atom": 0, "magnetic_order": "antiferromagnetic"}, "notes_on_the_results": {"notes": ["In 10²¹ V/m², Vzz comes out as +27.3 (asymmetry 0.68) at Am. That isn't given as a value, since the f shell may be partly filled, and this calculation can't be relied on for which of its orbitals are filled.", "By Löwdin's projections, S1's p orbital along the axis of Vzz holds 1.20 electrons, and the two across it 1.69 each on average; S2's p orbital along the axis of Vzz holds 1.18 electrons, and the two across it 1.68 each on average; S3's p orbital along the axis of Vzz holds 1.19 electrons, and the two across it 1.67 each on average. These counts move charge from anions to cations, so they compare only between sites with like neighbours, and to about 0.03 electron. In our tests such counts followed large changes of a gradient, but not always those of about 10%.", "Where the asymmetry is near 1, Vzz's sign and axis say little."]}, "run_times": {"this_property": ["r²SCAN+rVV10 single point with electric field gradients (48 atoms, 32 k-points, spin-polarised): 4.4 min on 16 vCPUs (Intel Xeon).", "r²SCAN+rVV10 single point (48 atoms, 32 k-points, spin-polarised): 6.5 min on 16 vCPUs (Intel Xeon).", "Together these used 2.9 vCPU-hours."]}}